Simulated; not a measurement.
{"property": "core-level binding energies and their shifts (XPS)", "surface": "bare Co(0001)", "species": "TaCl5 (tantalum pentachloride), adsorbed whole. Its Ta is bonded to 3 Co of the surface; 2 of its Cl are each bonded to 1 Co of the surface; 2 of its Cl are each bonded to 2 Co of the surface.", "structure_from": "r²SCAN+rVV10 in our DFT code relaxed it, after a search with a learned potential. It's the lowest structure found in which the adsorbate stays whole, and its reactions, which may lead lower, weren't searched for. In that functional it lies at -3.04 eV from the clean slab and the free adsorbate.", "series": ["Core levels after adsorption of compounds of Ta on bare Co(0001), changing the ligands", "Core levels after adsorption of the compounds MCl5 on bare Co(0001), changing the central atom M", "Core levels after adsorption of TaCl5 on the close-packed faces of bare metals, changing the metal", "Core levels after adsorption of TaCl5 on the metals, nitrides and oxides that meet in selective deposition, changing the surface"], "slab": "The slab was cut from the bulk crystal, with 4 atomic layers. The lowest 2 are held at the bulk's places. Here its cell has 64 Co, Ta and 5 Cl in all, on 0.84 nm², which makes 1.19 of the added species per nm².", "definition": "A binding energy is the energy that takes one electron out of that atom's core shell, with the other electrons relaxed and the nuclei held, as in the main line of an X-ray photoelectron spectrum (XPS). It counts from the Fermi level. For a shift from a gas, the clean face's work function is added. A shift is this line less the other, so that a positive one is a higher binding energy. Its initial-state part is the change in the depth of the shell's Kohn–Sham level without a hole, and its final-state part is the rest, which is negative where the hole is better screened. Satellites, multiplets and vibrations are left out.", "method": "Plane-wave PAW DFT in VASP 6.6.1, in r²SCAN, RPBE and PBEsol, all on that one structure, with a cutoff of 450 eV, real-space projectors, Gaussian smearing of 0.15 eV, a shifted 3×3 mesh, and the Coulomb kernel cut off across the vacuum. The PAW files are Co, Ta_pv and Cl_GW. Each energy is the difference of two self-consistent total energies, with and without the hole (ΔSCF). The hole is spherical and has no spin, and the rest of the core is frozen. The runs are spin-polarised, with a free moment. The electron goes to the Fermi level. Our own classical correction, for a charge and its mirror image with the calculated dipole, takes out the repulsion of the hole's periodic images. Charges are Bader's, from critic2, and count the hole's own. They're only a rough guide to a shift, since a hole makes its atom's basin swell, and the border between two atoms of one element moves easily. So a species' gain of Bader electrons overstates what the hole draws from the slab, most of all where its atom is bonded to the surface. A bond here is a distance within about 0.4 Å of the sum of two covalent radii.", "scale": "The calculation gives only differences, so each functional is made to match one measured line of each element, which no shift depends on: Ta 4f7/2 at 21.6 eV from the Fermi level in tantalum (as given by the X-Ray Data Booklet); Cl 2p3/2 at 207.39 eV in HCl gas (as given by Beach, 1985); Co 2p3/2 at 778.06 eV from the Fermi level in CoTe₂ (as given by Shelke et al., 2025).", "known_errors": "Our lab check was on faces of metals, clean and with atoms or small molecules. r²SCAN missed 19 measured shifts of the substrate's own top atoms by 0.07 eV on average, or 20% of their mean size (RPBE by 0.06 eV and PBEsol by 0.06 eV), and by 0.1 at most, and had the right sign in 15 of the 15 of 0.2 eV or more. It missed 34 binding energies by 0.20 eV on average, or 0.05% (RPBE by 0.26 eV and PBEsol by 0.27 eV), and by 0.7 at most. In a change of those from one species or surface to another it missed by 0.29 eV, or 23% of the changes' mean size. That met our own marks. It had no case like this one, with such a species on this sort of substrate, so these values' errors may be larger. A transition metal's own line in a compound is less sure: r²SCAN missed 6 measured shifts of Ti, Cr, Fe and Co between gases by 0.45 eV on average, or 18% (HSE06 by 0.30 eV). The scale of Ta and Co is set in a metallic crystal, and carries over to other materials less well. On such scales r²SCAN's binding energies of gases were off from measurements by -0.1 to +0.1 eV for Sn, -1.2 to -0.3 eV for Ti, -1.1 to -0.3 eV for Cr, +0.3 to +0.4 eV for Fe and +0.2 to +0.9 eV for Co (at most 0.3%), and no other element was tested. A distance between such a line and another element's has that error too, and shifts between like compounds should be surer. On the molecules by which we chose the PAW files, r²SCAN's shifts differed on average from those of all-electron PySCF, whose whole core relaxes, by 0.19 eV for Ta (6%; 3 molecules; 0.07 eV in the final-state part alone), 0.09 eV for Cl (3%; 7 molecules; 0.03 eV in the final-state part alone) and 0.04 eV for Co (5%; 2 molecules; 0.17 eV in the final-state part alone). In tests on Al, Cu or Ru, a line moved by 0.02 eV on average and 0.07 at most with the holes twice as far apart, at the same coverage (6 holes, in PBEsol); by 0.01 eV on average and 0.02 at most with a finer k-mesh (6 holes, in PBEsol); by 0.04 eV on average and 0.14 at most with a cutoff of 600 eV and exact projectors (6 holes, in r²SCAN). At the top of a tall species the holes' distance moved one by 0.11 eV. No thicker slab of a metal was tested. No shift of a surface species from a free molecule was checked against measurements, and such a one also has the error of the face's vacuum level. The lines are for this coverage, and include the field of the species in the other cells. In three PBEsol tests outside metals, a quarter of the coverage moved a line by 0.14 to 0.37 eV, or 14 to 27% of the species' change to the vacuum level. A line also depends on its structure: bonds 0.02 Å shorter moved one molecule's Hf 4f by 0.22 eV.", "substrate": {"about": "Its own lines are of a hole in a supercell of 36 atoms of the bulk crystal, at the slab's calculated lattice. The scales' crystals have lattices of their own, so even a pure metal's line can differ a little from the one that sets its scale.", "binding_energy_eV": {"Co 2p3/2": {"r²SCAN": 778.42, "RPBE": 778.29, "PBEsol": 778.35}}, "clean_face's_work_function_eV": {"r²SCAN": 5.01, "RPBE": 4.78, "PBEsol": 5.1}, "work_function_with_the_species_in_r²SCAN_eV": 5.48}, "lines": [{"line": "Ta 4f7/2", "atom": "Ta1", "which_is": "Ta in TaCl5, bonded to 5 Cl, and to 3 Co of the surface", "atoms_like_it_with_itself": 1, "bond_lengths_ang": {"Cl": [2.36, 2.4, 2.4, 2.57, 2.57], "surface Co": [2.41, 2.77, 2.77]}, "height_over_the_clean_face's_outermost_heavy_atom_ang": 2.2, "doubt": "The atom has a moment, so its measured line is split by the hole's spin, and this is only about the mean of those parts.", "binding_energy_eV": {"r²SCAN": 24.01, "RPBE": 23.91, "PBEsol": 23.91}, "shifts": [{"from": "free TaCl5's Ta bonded to 5 Cl", "eV": {"r²SCAN": -4.82, "RPBE": -4.61, "PBEsol": -4.24}, "initial-state_part_in_r²SCAN_eV": -1.29, "final-state_part_in_r²SCAN_eV": -3.53}], "in_r²SCAN": {"bader_charge_without_and_with_the_hole_e": [1.98, 1.48], "species'_gain_of_bader_electrons_with_the_hole": 1.26, "moment_without_and_with_the_hole_muB": [-0.55, -1.43], "correction_for_the_hole's_images_already_included_eV": 0.0}}, {"line": "Cl 2p3/2", "atom": "Cl2", "which_is": "Cl in TaCl5, bonded to Ta, and to 2 Co of the surface", "atoms_like_it_with_itself": 2, "bond_lengths_ang": {"Ta": [2.57], "surface Co": [2.4, 2.42]}, "height_over_the_clean_face's_outermost_heavy_atom_ang": 2.2, "binding_energy_eV": {"r²SCAN": 198.89, "RPBE": 198.9, "PBEsol": 198.93}, "shifts": [{"from": "free TaCl5's Cl bonded to Ta (the mean of 5 such atoms, at 205.97 eV in r²SCAN, which lie from 205.54 to 206.26)", "eV": {"r²SCAN": -2.06, "RPBE": -2.17, "PBEsol": -1.93}, "initial-state_part_in_r²SCAN_eV": 0.52, "final-state_part_in_r²SCAN_eV": -2.58}], "in_r²SCAN": {"bader_charge_without_and_with_the_hole_e": [-0.58, -0.06], "species'_gain_of_bader_electrons_with_the_hole": 0.66, "correction_for_the_hole's_images_already_included_eV": -0.01}}, {"line": "Cl 2p3/2", "atom": "Cl3", "which_is": "Cl in TaCl5, bonded to Ta, and to Co of the surface", "atoms_like_it_with_itself": 2, "bond_lengths_ang": {"Ta": [2.4], "surface Co": [2.37]}, "height_over_the_clean_face's_outermost_heavy_atom_ang": 2.4, "binding_energy_eV": {"r²SCAN": 198.77, "RPBE": 198.81, "PBEsol": 198.84}, "shifts": [{"from": "free TaCl5's Cl bonded to Ta (the mean of 5 such atoms, at 205.97 eV in r²SCAN, which lie from 205.54 to 206.26)", "eV": {"r²SCAN": -2.18, "RPBE": -2.26, "PBEsol": -2.03}, "initial-state_part_in_r²SCAN_eV": 0.34, "final-state_part_in_r²SCAN_eV": -2.52}], "in_r²SCAN": {"bader_charge_without_and_with_the_hole_e": [-0.55, -0.03], "species'_gain_of_bader_electrons_with_the_hole": 0.71, "correction_for_the_hole's_images_already_included_eV": -0.01}}, {"line": "Cl 2p3/2", "atom": "Cl4", "which_is": "Cl in TaCl5, bonded to Ta", "atoms_like_it_with_itself": 1, "bond_lengths_ang": {"Ta": [2.36]}, "height_over_the_clean_face's_outermost_heavy_atom_ang": 4.5, "doubt": "The hole draws much of an electron from the slab, although it lies over 4 Å above the surface. That state may be weak in a spectrum, whose main line would then lie higher.", "binding_energy_eV": {"r²SCAN": 197.78, "RPBE": 197.81, "PBEsol": 197.82}, "shifts": [{"from": "free TaCl5's Cl bonded to Ta (the mean of 5 such atoms, at 205.97 eV in r²SCAN, which lie from 205.54 to 206.26)", "eV": {"r²SCAN": -3.17, "RPBE": -3.27, "PBEsol": -3.04}, "initial-state_part_in_r²SCAN_eV": -1.18, "final-state_part_in_r²SCAN_eV": -1.99}], "in_r²SCAN": {"bader_charge_without_and_with_the_hole_e": [-0.56, 0.02], "species'_gain_of_bader_electrons_with_the_hole": 0.88, "correction_for_the_hole's_images_already_included_eV": -0.13}}, {"line": "Co 2p3/2", "atom": "Co5", "which_is": "surface Co bonded to 9 Co, and to Cl and Ta of the species", "atoms_like_it_with_itself": 2, "bond_lengths_ang": {"Co": "2.46 to 2.50", "species Cl": [2.37], "species Ta": [2.77]}, "height_over_the_clean_face's_outermost_heavy_atom_ang": 0.1, "doubt": "The atom has a moment, so its measured line is split by the hole's spin, and this is only about the mean of those parts.", "binding_energy_eV": {"r²SCAN": 778.32, "RPBE": 778.17, "PBEsol": 778.22}, "shifts": [{"from": "the substrate's own line", "eV": {"r²SCAN": -0.09, "RPBE": -0.13, "PBEsol": -0.13}, "initial-state_part_in_r²SCAN_eV": -0.15, "final-state_part_in_r²SCAN_eV": 0.06}], "in_r²SCAN": {"bader_charge_without_and_with_the_hole_e": [0.03, -0.05], "moment_without_and_with_the_hole_muB": [1.7, 0.42], "correction_for_the_hole's_images_already_included_eV": 0.0}}, {"line": "Co 2p3/2", "atom": "Co6", "which_is": "surface Co bonded to 9 Co, and to Ta of the species", "atoms_like_it_with_itself": 1, "bond_lengths_ang": {"Co": "2.31 to 2.50", "species Ta": [2.41]}, "height_over_the_clean_face's_outermost_heavy_atom_ang": -0.1, "doubt": "The atom has a moment, so its measured line is split by the hole's spin, and this is only about the mean of those parts.", "binding_energy_eV": {"r²SCAN": 778.49, "RPBE": 778.31, "PBEsol": 778.34}, "shifts": [{"from": "the substrate's own line", "eV": {"r²SCAN": 0.07, "RPBE": 0.01, "PBEsol": -0.01}, "initial-state_part_in_r²SCAN_eV": -0.06, "final-state_part_in_r²SCAN_eV": 0.13}], "in_r²SCAN": {"bader_charge_without_and_with_the_hole_e": [-0.23, -0.28], "moment_without_and_with_the_hole_muB": [1.5, 0.27], "correction_for_the_hole's_images_already_included_eV": 0.0}}, {"line": "Co 2p3/2", "atom": "Co7", "which_is": "surface Co bonded to 9 Co, and to Cl of the species", "atoms_like_it_with_itself": 4, "bond_lengths_ang": {"Co": "2.42 to 2.50", "species Cl": [2.42]}, "height_over_the_clean_face's_outermost_heavy_atom_ang": 0.1, "doubt": "The atom has a moment, so its measured line is split by the hole's spin, and this is only about the mean of those parts.", "binding_energy_eV": {"r²SCAN": 778.23, "RPBE": 778.07, "PBEsol": 778.13}, "shifts": [{"from": "the substrate's own line", "eV": {"r²SCAN": -0.18, "RPBE": -0.22, "PBEsol": -0.22}, "initial-state_part_in_r²SCAN_eV": -0.16, "final-state_part_in_r²SCAN_eV": -0.02}], "in_r²SCAN": {"bader_charge_without_and_with_the_hole_e": [0.11, -0.01], "moment_without_and_with_the_hole_muB": [1.83, 0.49], "correction_for_the_hole's_images_already_included_eV": 0.0}}], "agreement_of_the_functionals": {"shifts_whose_sign_they_agree_on": 5, "shifts_whose_sign_they_disagree_on": 0, "other_shifts_within_0.1_eV_of_zero_in_one_or_more": 2, "their_mean_span": "0.21 eV, or 11% of the shifts' mean size"}, "clean_face's_top_atoms'_binding_energies_in_r²SCAN_eV": ["Co bonded to 9 Co, 0.0 Å deep: 778.28", "Co bonded to 12 Co, 1.9 Å deep: 778.47"], "structure": {"about": "In Å, with z along the outward normal. The atoms with lines are numbered, and the rest of the species and the slab's nearest atoms follow.", "cell_ang": [[9.853, 0.0, 0.0], [-4.927, 8.533, 0.0], [0.0, 0.0, 21.0]], "atoms": ["Ta1 0.00 0.00 0.00", "Cl2 -2.48 -0.69 0.00", "Cl3 2.30 0.64 0.28", "Cl4 -0.38 0.22 2.32", "Co5 1.85 0.37 -2.03", "Co6 -0.63 0.37 -2.30", "Co7 -3.08 0.37 -2.09", "Cl 0.59 -2.31 0.28", "Cl -0.64 2.49 0.00", "Co -0.63 -1.09 -4.09", "Co 0.63 1.09 -4.09", "Co -1.91 1.10 -4.11", "Co 0.60 -1.79 -2.03", "Co 0.58 2.50 -2.07", "Co -1.88 -1.75 -2.07", "Co -3.09 -1.05 -4.05", "Co -1.86 2.49 -2.09", "Co -4.34 1.07 -4.08", "Co 4.30 0.37 -2.18", "Co -4.32 2.50 -2.18", "Co 1.80 -1.04 -4.05", "Co 3.05 1.08 -4.06", "Co 3.07 -1.77 -2.19", "Co 3.06 2.52 -2.17", "Co -4.35 -1.78 -2.18", "Co -5.56 -3.87 -2.18", "Co -3.09 4.62 -2.18", "Co 4.27 4.63 -2.17", "Co -5.56 -5.34 -4.05", "Co -3.10 3.22 -4.08", "Co 4.29 -1.05 -4.10", "Co 1.81 3.22 -4.07"]}, "run_times": ["the ground state of a slab in VASP, in PBEsol and then RPBE and then r²SCAN (70 atoms): 5,889 s on 16 vCPUs (AMD EPYC).", "a core hole of a slab in VASP, in PBEsol and then RPBE and then r²SCAN, 7 runs (70 atoms): 3,756 to 13,072 s each on 16 vCPUs (AMD EPYC, Intel Xeon)."]}